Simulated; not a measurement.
{"formula": "InGaP2", "space_group": "P-4m2", "property": "surface energy and band edges", "of": {"face": "(0 0 1)", "termination": "half a plane of Ga, with P at 1.31 Å beneath it as cut"}, "method": {"name": "r²SCAN on a slab, with HSE06 for the band edges that are marked so", "program": "dft", "known_error": "In our tests on ten faces, ionisation energies were on average 0.4 eV off in HSE06 and 0.8 in r²SCAN, and up to 1.1 and 1.7 too low (MgO), and seven faces' affinities 0.3 and 0.4 eV off on average, and up to 0.9 and 1.2; the surface energy is untested."}, "notes": ["The cut leaves half of one plane on each side, and a face that ends in a whole plane can have very different values.", "The cut breaks 12.5 Ga–P (2.39 Å) bonds per nm², for the two new faces together.", "The slab is bare and stoichiometric. A learned potential (PET-OMat) chose its cut and starting positions, from which r²SCAN relaxed it, with its middle held. A reconstruction may have been missed.", "The remaining notes are on the crystal's structure and ground state.", "The gap in r²SCAN is typically 20 to 30% too narrow, by our tests."], "caution": "Some of these results are doubtful; see the notes after them.", "structure": {"cell": {"a": 4.002, "c": 5.718}, "sites": [["In", "1a", 0, 0, 0], ["Ga", "1c", 0.5, 0.5, 0.5], ["P", "2g", 0, 0.5, 0.2714]], "relaxed_in": "r²SCAN", "starting_structure": "an ordered model of a disordered alloy, made by putting other elements into a structure from the Materials Project or the Crystallography Open Database and relaxing it with the learned potential PET-OMat", "slab": {"atoms": 32, "thickness_A": 22.9, "surface_cell": {"a": 5.66, "b": 5.66, "gamma": 90.0}}}, "values": {"surface_energy_J_per_m2": 1.01, "ionisation_energy_eV": 5.14, "electron_affinity_eV": 3.78, "ionisation_energy_hse06_eV": 5.33, "electron_affinity_hse06_eV": 3.57, "gap_at_face_eV": 1.36, "tensile_surface_stress_averaged_over_directions_N_per_m": -0.4, "outer_atoms_move_out_from_slab_middle_A": {"Ga": -1.1}}, "ground_state": {"method": "r²SCAN", "program": "dft", "energy_above_hull_meV_per_atom": 29, "magnetic_order": "none"}, "notes_on_the_results": {"notes": ["Relaxing moves Ga atoms by up to 1.1 Å, so the values are of a face that has rearranged, and may no longer end as it was cut.", "The remaining notes are on the crystal's structure and ground state.", "Another structure of this formula, one from Alexandria in space group I-42d, lies 17 meV per atom below the crystal."]}, "run_times": {"this_property": ["The learned potential PET-OMat, first guess at the structure, which DFT may not use (4 atoms): 8 s on 4 vCPUs (Intel Xeon).", "The learned potential PET-OMat, screening and relaxations of candidate slabs, 3 runs (at most 128 atoms): from 29 s (1 face) to 3.7 min (12 faces) on 16 vCPUs, summing to 4.8 min.", "r²SCAN single point, 12 runs: from 7 s (4 atoms, 120 k-points) to 59 s (24 atoms, 20 k-points, cell with vacuum) on 4 vCPUs, summing to 4.4 min.", "r²SCAN single point (40 atoms, 12 k-points, cell with vacuum): 19 s on 16 vCPUs (AMD EPYC).", "r²SCAN relaxation in a fixed cell, 6 runs (cell with vacuum): from 9 s (24 atoms, 9 k-points, 4 steps) to 22 s (40 atoms, 6 k-points, 5 steps) on 16 vCPUs (AMD EPYC), summing to 81 s.", "r²SCAN single point with band energies, 3 runs (cell with vacuum): from 21 s (24 atoms, 20 k-points, bands at 33 k-points) to 42 s (40 atoms, 12 k-points, bands at 22 k-points) on 16 vCPUs (AMD EPYC), summing to 89 s.", "r²SCAN single point with band energies, 2 runs (4 atoms, bands at 1 k-point): 5 s (72 k-points) and 6 s (245 k-points) on 4 vCPUs (AMD EPYC).", "HSE06 single point with band energies (4 atoms, 245 k-points, bands at 1 k-point): 12 s on 16 vCPUs (Intel Xeon 6975P-C).", "HSE06 single point, 3 runs (cell with vacuum): from 62 s (16 atoms, 9 k-points) to 4.2 min (28 atoms, 6 k-points) on 16 vCPUs (AMD EPYC), summing to 7.9 min.", "Together these used 4.6 vCPU-hours.", "These runs were for 3 cuts of its faces together."]}}